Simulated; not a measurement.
{"formula": "Y2W2O9", "space_group": "P-1", "property": "electric field gradients and quadrupole couplings", "method": {"name": "r²SCAN", "program": "dft", "known_error": "In our tests on 74 crystals, 83 quadrupole couplings of various elements lay typically 10% from the measured ones, and within 25% four times in five, though small ones can be far off."}, "notes": ["The gradients are for atoms at rest. Vzz is the tensor's principal value of largest size. A coupling is the size of eQVzz/h, for the isotope's tabulated quadrupole moment Q (Stone, IAEA, INDC(NDS)-0833, 2021). A site's number counts its element's sites in the structure's order.", "Spin–orbit coupling is left out, which can move the gradients at and beside W. In our tests it moved some heavy elements' by next to nothing, and Bi's in Bi₂Se₃ by over half.", "We haven't compared a gradient at W1 and W2 with measurement, so the known error doesn't cover it.", "The remaining notes are on the crystal's structure and ground state.", "In a wide-gap oxide of Ti, V, Nb, Ta, Mo or W, the gap in r²SCAN is typically 0 to 15% below the measured edge of absorption, by our tests."], "caution": "Some of these results are doubtful; see the notes after them.", "structure": {"cell": {"a": 6.655, "b": 7.011, "c": 7.319, "alpha": 71.07, "beta": 84.46, "gamma": 82.77}, "sites": [["Y", "2i", 0.115, 0.2855, 0.3795], ["Y", "2i", 0.3508, 0.7381, 0.8445], ["W", "2i", 0.227, 0.2655, 0.9451], ["W", "2i", 0.3416, 0.7933, 0.3661], ["O", "2i", 0.0047, 0.7573, 0.9058], ["O", "2i", 0.1342, 0.6451, 0.3753], ["O", "2i", 0.1736, 0.4913, 0.7473], ["O", "2i", 0.1847, 0.9096, 0.5441], ["O", "2i", 0.2349, 0.0583, 0.8519], ["O", "2i", 0.3172, 0.4303, 0.0895], ["O", "2i", 0.3516, 0.0687, 0.2201], ["O", "2i", 0.4585, 0.303, 0.4685], ["O", "2i", 0.4645, 0.741, 0.1412]], "relaxed_in": "r²SCAN", "starting_structure": "a calculated one from the Materials Project"}, "values": {"sites": {"Y1": {"Vzz_1e21_V_per_m2": -4.71, "asymmetry": 0.86}, "Y2": {"Vzz_1e21_V_per_m2": -7.77, "asymmetry": 0.67}, "W1": {"Vzz_1e21_V_per_m2": -40.9, "asymmetry": 0.88}, "W2": {"Vzz_1e21_V_per_m2": -27.1, "asymmetry": 0.81}, "O1": {"Vzz_1e21_V_per_m2": -2.67, "asymmetry": 0.79, "Vzz_axis": "at 79° to its shortest bond (to W)", "isotope": "17O", "quadrupole_coupling_size_MHz": 1.65, "highest_NQR_line_MHz": 0.453}, "O2": {"Vzz_1e21_V_per_m2": 2.99, "asymmetry": 0.93, "Vzz_axis": "towards a neighbouring W", "isotope": "17O", "quadrupole_coupling_size_MHz": 1.85, "highest_NQR_line_MHz": 0.495}, "O3": {"Vzz_1e21_V_per_m2": -2.38, "asymmetry": 0.36, "Vzz_axis": "at 74° to its shortest bond (to W)", "isotope": "17O", "quadrupole_coupling_size_MHz": 1.47, "highest_NQR_line_MHz": 0.432}, "O4": {"Vzz_1e21_V_per_m2": 1.38, "asymmetry": 0.79, "Vzz_axis": "at 45° to its shortest bond (to W)", "isotope": "17O", "quadrupole_coupling_size_MHz": 0.856, "highest_NQR_line_MHz": 0.234}, "O5": {"Vzz_1e21_V_per_m2": -2.28, "asymmetry": 0.96, "Vzz_axis": "at 55° to its shortest bond (to W)", "isotope": "17O", "quadrupole_coupling_size_MHz": 1.41, "highest_NQR_line_MHz": 0.376}, "O6": {"Vzz_1e21_V_per_m2": 2.71, "asymmetry": 0.82, "Vzz_axis": "at 26° to its shortest bond (to W)", "isotope": "17O", "quadrupole_coupling_size_MHz": 1.68, "highest_NQR_line_MHz": 0.457}, "O7": {"Vzz_1e21_V_per_m2": -5.38, "asymmetry": 0.98, "isotope": "17O", "quadrupole_coupling_size_MHz": 3.33, "highest_NQR_line_MHz": 0.885}, "O8": {"Vzz_1e21_V_per_m2": 2.88, "asymmetry": 0.9, "Vzz_axis": "at 15° to its shortest bond (to W)", "isotope": "17O", "quadrupole_coupling_size_MHz": 1.78, "highest_NQR_line_MHz": 0.479}, "O9": {"Vzz_1e21_V_per_m2": 4.03, "asymmetry": 0.57, "Vzz_axis": "at 34° to its shortest bond (to W)", "isotope": "17O", "quadrupole_coupling_size_MHz": 2.5, "highest_NQR_line_MHz": 0.709}}}, "ground_state": {"method": "r²SCAN", "program": "dft", "energy_above_hull_meV_per_atom": 42, "magnetic_order": "none"}, "notes_on_the_results": {"notes": ["By Löwdin's projections, O2's p orbital along the axis of Vzz holds 1.55 electrons, and the two across it 1.66 each on average; O7's p orbital along the axis of Vzz holds 1.73 electrons, and the two across it 1.62 each on average; O9's p orbital along the axis of Vzz holds 1.59 electrons, and the two across it 1.68 each on average. These counts move charge from anions to cations, so they compare only between sites with like neighbours, and to about 0.03 electron. In our tests an imbalance of under 0.2 electron followed the gradient poorly.", "Where the asymmetry is near 1, Vzz's sign and axis say little.", "The remaining notes are on the crystal's structure and ground state.", "Learned potentials relaxed some other structures of this formula and put them higher, and DFT didn't calculate them, so one may still be lower."]}, "run_times": {"this_property": ["r²SCAN single point with electric field gradients (26 atoms, 120 k-points): 15 s on 16 vCPUs (AMD EPYC).", "r²SCAN single point (26 atoms, 120 k-points): 27 s on 16 vCPUs (AMD EPYC).", "Together these used 11 vCPU-minutes."]}}